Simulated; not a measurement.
{"formula": "Co8Zn", "space_group": "I4/mmm", "property": "relaxed structure and formation energy", "method": {"name": "r²SCAN", "program": "dft", "known_error": "On magnetic metals in our tests, it missed measured formation enthalpies by 0.08 eV per atom and volumes by 2% on average. Its competing phases and elements may have used any of our builds. Put on one zero, their energies agreed within 0.13 meV per atom in nine of ten, but about one magnetic run in fifty ended in another state."}, "notes": ["A learned potential took the relaxation's first steps, and DFT finished it. No distortion of lower symmetry was looked for, except any that an order of spins or orbitals brings, so the crystal may be unstable against one.", "The hull is built from a list of measured and predicted phases of these elements, in the same method. Most of those were relaxed by a learned potential and then loosely by DFT, which in a few left the potential's cell as it was.", "In our tests the cohesive energies of 22 transition metals missed by 0.4 eV per atom on average, and a compound carries its elements' errors in proportion.", "The states at the Fermi level are averaged over about 0.1 eV.", "A label such as Co1 counts that element's sites, in the structure's order.", "The formation energy is relative to ferromagnetic fcc Co (lower in r²SCAN than its usual form) and hcp Zn.", "Our list of phases has no other structure of this formula, so none was compared.", "r²SCAN puts the magnetic metals Cr, Fe and Co too low in energy beside many of their compounds, so one that has been made can seem unstable, most of all where that element is among its competing phases. In our tests, the formation energies of CoSb, Co₂P, Zr₂Co, HfCo₂, FeGe, FeSi and Cr₃Si lay about 0.1 to 0.2 eV per atom above measured ones, but those of Pt's alloys with Cr or Fe (CrPt₃, FePt, FePt₃ and Fe₃Pt) lay about as far below.", "r²SCAN can give a metal moments that are too large, or that the real one lacks, and can choose the wrong order."], "structure": {"cell": {"a": 7.481, "c": 3.556}, "sites": [["Co", "8h", 0.3284, 0.3284, 0], ["Co", "8i", 0.3381, 0, 0], ["Zn", "2a", 0, 0, 0]], "relaxed_in": "r²SCAN", "before_relaxation": {"source": "a calculated one from the Alexandria database", "space_group": "I4/mmm", "cell": {"a": 7.52, "c": 3.555}, "sites": [["Co", "8h", 0.3276, 0.3276, 0], ["Co", "8i", 0.3398, 0, 0], ["Zn", "2a", 0, 0, 0]]}}, "values": {"formation_energy_eV_per_atom": 0.019, "energy_above_hull_meV_per_atom": 32, "cohesive_energy_eV_per_atom": 4.35, "band_gap_eV": 0.0, "states_at_fermi_level_per_eV_per_atom": 0.6, "unenhanced_sommerfeld_coefficient_mJ_per_K2_per_mol_of_atoms": 1.41, "density_g_per_cm3": 8.96, "volume_Å3_per_atom": 11.06, "magnetic_order": "ferromagnetic", "kind_of_order_is_decided_in_this_method": true, "net_moment_μB_per_formula_unit": 14.28, "dimensions_of_bonding": 3, "is_polar": false, "nearest_neighbours_Å": {"Co–Co": 2.42, "Co–Zn": 2.53}, "neighbours": {"Co1": "10 Co at 2.43 to 2.57 Å and 2 Zn at 2.54 Å [cuboctahedron]", "Co2": "11 Co at 2.42 to 2.52 Å and 1 Zn at 2.53 Å [cuboctahedron]", "Zn": "12 Co (4 at 2.53 and 8 at 2.54 Å) [cuboctahedron]"}, "shortest_distances_of_other_pairs_Å": {"Zn–Zn": 3.56}, "lowest_mixture_of_other_formulas": [{"formula": "Co", "share_of_atoms": 0.815}, {"formula": "Co2Zn3", "space_group": "P4_132", "share_of_atoms": 0.185, "formation_energy_eV_per_atom": -0.069, "structure_is_from": "our own calculations"}], "energy_above_that_mixture_meV_per_atom": 32}, "notes_on_the_results": {"notes": ["The relaxed crystal is itself among the listed phases, one from Alexandria."]}, "run_times": {"relaxation_and_ground_state": ["The learned potential PET-OMat, first guess at the structure, which DFT may not use (9 atoms): 8 s on 4 vCPUs (Intel Xeon).", "r²SCAN single point, 6 runs (9 atoms): from 7 s (81 k-points, spin-polarised) to 18 s (648 k-points, spin-polarised, light settings) on 4 vCPUs, summing to 83 s.", "r²SCAN single point, 12 runs (spin-polarised): from 8 s (9 atoms, 648 k-points, light settings) to 45 s (36 atoms, 250 k-points) on 16 vCPUs (AMD EPYC), summing to 4.0 min.", "r²SCAN relaxation (9 atoms, 375 k-points, spin-polarised, 6 steps): 21 s on 4 vCPUs (AMD EPYC 9R45).", "r²SCAN relaxation, 5 runs (spin-polarised): from 17 s (18 atoms, 180 k-points, 6 steps) to 54 s (36 atoms, 96 k-points, 7 steps) on 16 vCPUs (AMD EPYC), summing to 2.5 min.", "r²SCAN single point with band energies (9 atoms, 1,029 k-points, bands at 229 k-points, spin-polarised): 97 s on 4 vCPUs (Intel Xeon Platinum 8488C).", "Together these used 2.0 vCPU-hours."]}}